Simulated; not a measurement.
{"formula": "La2BiN", "space_group": "P4/nmm", "property": "plasma frequency and Fermi velocity", "method": {"name": "r²SCAN+rVV10", "program": "The DFT code and BoltzTraP2 26.3.1", "known_error": "In our tests on 28 metals, its plasma frequencies missed the measured ones by 13% in the median and were mostly too high, most of all in the magnets Fe and FeSn, at 1.7 and 2.6 times the measured."}, "notes": ["BoltzTraP2 interpolated the bands from 243 irreducible k-points. The sums over the Fermi surface are at 300 K, without spin–orbit coupling. The plasma frequency is Drude's, unscreened. All electrons are taken to have one mean free path λ, which isn't calculated. Correlations that make electrons heavier are left out."], "caution": "Some of these results are doubtful; see the notes after them.", "structure": {"origin_choice": 2, "cell": {"a": 4.811, "c": 9.499}, "sites": [["La", "2a", 0.75, 0.25, 0], ["La", "2c", 0.25, 0.25, 0.3269], ["Bi", "2c", 0.25, 0.25, 0.6995], ["N", "2c", 0.25, 0.25, 0.0884]], "relaxed_in": "r²SCAN+rVV10", "starting_structure": "a calculated one from the Materials Project"}, "values": {"plasma_frequency_eV": 0.62, "rms_fermi_velocity_1e5_m_per_s": 2.56, "resistivity_times_mean_free_path_1e-16_ohm_m2": 346, "lowest_plasma_frequency_eV": 0.61, "highest_plasma_frequency_eV": 0.65, "resistivity_times_mean_free_path_along_best_axis_1e-16_ohm_m2": 305, "resistivity_times_mean_free_path_along_worst_axis_1e-16_ohm_m2": 371}, "ground_state": {"method": "r²SCAN+rVV10", "program": "dft", "energy_above_hull_meV_per_atom": 0, "magnetic_order": "none"}, "notes_on_the_results": {"notes": ["The plasma frequency is 0.61 eV in the ab plane and 0.65 along c, with a root mean square of 0.62.", "The resistivity times λ is 371 × 10⁻¹⁶ Ω m² in the ab plane and 305 along c, with a harmonic mean of 346.", "In this method it has few carriers, whose number rests on a slight overlap of the bands, so these figures are only rough.", "The remaining notes are on the crystal's structure and ground state.", "The ground state's bands, in r²SCAN+rVV10, touch or overlap only slightly, and that functional can close a real gap.", "Spin–orbit coupling takes the ground state's density of states at the Fermi level from 0.06 to 0.10 per eV per atom."]}, "run_times": {"this_property": ["r²SCAN+rVV10 single point with band energies (8 atoms, 192 k-points, bands at 50 k-points): 14 s on 4 vCPUs (AMD EPYC).", "r²SCAN+rVV10 single point with band energies, 4 runs (8 atoms, 192 k-points): from 9 s (bands at 105 k-points) to 10 s (bands at 320 k-points) on 16 vCPUs, summing to 38 s.", "BoltzTraP2, band interpolation and Boltzmann transport, 3 runs (8 atoms, 7 bands): from 3 s (243 irreducible k-points) to 4 s (105 irreducible k-points) on 4 vCPUs (Intel Xeon), summing to 11 s.", "Together these used 12 vCPU-minutes."]}}